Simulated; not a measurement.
{"formula": "Sc6MgSb2", "space_group": "P-62m", "property": "Bader charges", "method": {"name": "r²SCAN, with Bader's analysis of the density", "program": "our DFT code", "known_error": "In our tests on over 100 crystals, our DFT code's and VASP's mean charges of an element differed by 0.01 e in the median, and by about 0.3 e at most, in perchlorates, where our DFT code's match a calculation with all the electrons."}, "notes": ["Sites are numbered by element in the order of the structure's list, and are given only where an element's atoms differ by 0.05 e or more.", "A Bader charge is not an oxidation state: in a salt it's usually smaller, and in an alloy it also counts how the atoms share the space.", "Our own script averages the atoms' charges, and gives any maximum of the density on a bond between two like atoms of a non-metal or metalloid to those atoms.", "Electrons between the atoms, as in an electride, count as an atom's unless the density has a maximum there.", "The values leave out spin–orbit coupling."], "structure": {"cell": {"a": 7.881, "c": 3.958}, "sites": [["Sc", "3f", 0.3983, 0, 0], ["Sc", "3g", 0.7315, 0, 0.5], ["Mg", "1a", 0, 0, 0], ["Sb", "2d", "1/3", "2/3", 0.5]], "relaxed_in": "r²SCAN", "starting_structure": "a calculated one from the Alexandria database"}, "values": {"mean_charges_e": {"Sc": 1.03, "Mg": -1.79, "Sb": -2.2}, "charges_of_unlike_sites_e": {"Sc1": 1.16, "Sc2": 0.9}, "mean_basin_volumes_Å3": {"Sc": 16.8, "Mg": 32.8, "Sb": 39.7}}, "ground_state": {"method": "r²SCAN", "program": "our DFT code", "energy_above_hull_meV_per_atom": 102, "magnetic_order": "none"}, "run_times": {"this_property": ["Our DFT code, r²SCAN single point with Bader charges (9 atoms, 637 k-points): 59 s on 4 vCPUs (Intel Xeon)."]}}